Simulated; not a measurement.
{"formula": "Zn2AlO2N", "space_group": "Cmc2_1", "property": "point defect", "of": {"defect": "N vacancy"}, "method": {"name": "r²SCAN supercell at one k-point, searched from several starting structures in PBEsol, corrected for its size, and set against HSE06's band edges", "program": "VASP 6.6.1, with our DFT code for the band edges and the permittivity, and pydefect 0.10.1 for the correction", "known_error": "Seven anion vacancies' levels were 0.6 eV from measured ones on average; formation energies were 0.5 eV off for Schottky and Frenkel pairs, nearly all in halides, and a like calculation of neutral oxygen vacancies was 0.8 eV off."}, "notes": ["Charges from +3 to +1 were calculated, in a supercell of 72 atoms whose images lie 9.5 Å apart. There, at one mean-value k-point, away from Γ, VASP relaxed seven defect structures with PBEsol, and then, with r²SCAN, the best at each charge that the defect held. A relaxation stops, often at its first step in the second functional, once it is predicted to gain under 4 meV more in the first or 8 meV in the second, and that gain is counted. One that runs out of steps may have up to 50 meV left. The size correction (after Kumagai and Oba) uses a static permittivity of 8.0 to 10.1 by axis.", "The remaining notes are on the crystal's structure and ground state.", "The gap of an oxide of Zn, Cd, In or tetravalent Sn in r²SCAN is often half the real one."], "caution": "Some of these results are doubtful; see the notes after them.", "values": {"host_band_gap_eV": 3.31, "stable_charges": [3, 1], "further_charges_may_be_stable": true, "transition_levels": [{"charges": "+3/+1", "above_valence_band_eV": 0.98, "below_conduction_band_eV": 2.33}], "formation_energy_with_fermi_level_at_valence_band_top_eV": {"+3": -1.24, "+2": -0.13, "+1": 0.73}, "formation_energy_with_fermi_level_in_mid_gap_eV": 2.39, "growth_for_these_energies": {"chemical_potentials_from_elements_at_0_K_eV": {"N": -0.07}, "in_equilibrium_with": ["the phases into which the crystal would decompose, in its place", "elemental Zn", "solid Zn₃N₂ from the Materials Project"]}, "capture_of_a_carrier": {"charge_before": 3, "captures": "electron", "zero_phonon_line_eV": 2.2, "relaxation_energy_eV": 1.05, "mean_phonon_energy_meV": 33, "huang_rhys_factor": 31.6, "classical_barrier_to_nonradiative_capture_eV": 0.31, "emission_peak_if_radiative_eV": 1.15, "emission_width_at_300_K_eV": 0.59}}, "structure": {"cell": {"a": 9.463, "b": 5.531, "c": 5.169}, "sites": [["Zn", "8b", 0.1594, 0.1751, 0], ["Al", "4a", 0, 0.3406, 0.4963], ["O", "8b", 0.1551, 0.1761, 0.6045], ["N", "4a", 0, 0.3548, 0.1405]], "relaxed_in": "r²SCAN", "starting_structure": "a calculated one from the Alexandria database"}, "ground_state": {"method": "r²SCAN", "program": "our DFT code", "energy_above_hull_meV_per_atom": 10, "magnetic_order": "none"}, "notes_on_the_results": {"notes": ["Aligned by the mean electrostatic potential, HSE06's valence-band top lies 0.75 eV below r²SCAN's, and its conduction-band bottom 0.25 eV above r²SCAN's, whose gap is 2.31 eV with the supercell's settings. Unless it is said below, a deep level stays put while those edges move, so its depth changes by that edge's shift.", "The level (+3/+1) takes more than one electron at once (negative U), and there the charge +2 lies 0.12 eV higher.", "At a charge of +3, its 2 nearest Al (at first 1.84 Å away) move by 0.4 to 0.9 Å outwards, and its 2 nearest Zn (at first 1.95 Å away) move about 0.5 Å outwards. At a charge of +1, its 2 nearest Al (at first 1.84 Å away) move about 0.1 Å outwards, and its 2 nearest Zn (at first 1.95 Å away) move about 0.15 Å inwards.", "By these energies the crystal can't form from N₂ and O₂ at 1000 K and 1 bar (−1.03 eV for N and −1.10 eV for O), so, of the growths that its competing phases allow, the one that needs the least of those gases is taken, whether or not it is the best. These energies put the crystal 10 meV per atom above its competing phases of other formulas, which is within the functional's error, so it is taken as level with them, which narrows the chemical potentials' range or fixes them.", "At a charge of +3 the defect can capture an electron from the conduction-band bottom, which frees 2.20 eV. The atoms then move, by 4.7 amu^½ Å in mass-weighted distance, and give 1.05 eV to phonons, so the emission peaks at 1.15 eV. Of that relaxation, 0.22 eV is the correction for the cell's size, mostly for the ions' polarisation beyond it. The motion and its forces are only those within the cell. By the forces that set off that motion, the phonons' mean energy is 33 meV, and so the Huang–Rhys factor is 32. That makes the band 0.44 eV wide at half its height in the cold, and 0.59 eV at 300 K. The two states' parabolas cross 0.31 eV up, which is the classical barrier to capture without light. Any error in HSE06's gap passes into these energies. This capture is at the level (+3/+2), 1.11 eV above the valence-band top and 2.20 eV below the conduction-band bottom. That isn't among the levels above, since the state at a charge of +2 misses being stable by 0.12 eV where it comes nearest. In that state, with one unpaired electron and 42% of the atoms' spin on two Zn and one N, its 2 nearest Al (at first 1.84 Å away) move by 0.2 to 0.8 Å outwards, and its 2 nearest Zn (at first 1.95 Å away) move about 0.1 Å outwards. Stiff modes rule the phonons' mean energy, so the Huang–Rhys factor is a lower bound. In our tests in GaN, this method's emission peaks were 0.15 to 0.9 eV too low.", "No run was made at a negative charge, since the search stops where PBEsol shows no level of the defect's own for more electrons, so such a state isn't ruled out. No search was made for a distortion that traps its electron on the host's atoms, and one so light is taken to stay free.", "With the Fermi level at the valence-band top, O on N's site and a distant vacancy of O together cost 2.0 eV less, so there this vacancy may turn into such a pair. No charge more negative than +1 was calculated. The defect may rearrange again to take more carriers, so which of those are stable isn't known.", "These numbers aren't settled, and are only for information. With the Fermi level at the valence-band top, the formation energy came out at 4.00 eV at a charge of 0. Counted from the valence-band top, the runs put the level (+1/0) at 3.26 eV.", "With the Fermi level less than 0.41 eV above the valence-band top its energy is below zero, so it would form until it had pushed the Fermi level back.", "The size correction reaches 1.5 eV, so the energy at a charge of +3 is less sure. HSE06 often makes so wide a gap too narrow, by a few tenths of an eV or, in the widest, by over 2 eV, so levels may lie further from one edge or both than is given, and one just inside the true gap may be missed. The edges' error also passes into the formation energies of charged states, and of those with a shallow or localised carrier."]}, "run_times": {"this_property": ["Our DFT code, r²SCAN single point (12 atoms, 72 k-points): 8 s on 4 vCPUs (AMD EPYC).", "Our DFT code, HSE06 single point with band energies (12 atoms, 105 k-points, bands at 4 k-points): 80 s on 16 vCPUs (AMD EPYC).", "Our DFT code, r²SCAN single point with band energies (12 atoms, 126 k-points, bands at 4 k-points): 25 s on 4 vCPUs (Intel Xeon Platinum 8259CL).", "Our DFT code, r²SCAN DFPT Γ-point phonons, permittivity and Born charges with their ground state (12 atoms, 120 k-points, further k-points of its own for the field's response): 38 s on 16 vCPUs (AMD EPYC).", "pydefect, finite-size charge corrections, 12 runs: 2 to 3 s each on 4 vCPUs, summing to 29 s.", "Its runs, timed or not, include those on the perfect crystal, and any on an element, but not those behind its hull of competing phases."]}}